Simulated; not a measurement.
{"material": "amorphous Nd₀.₆Sc₀.₄O₁.₀₉N₀.₂₇ on GaN", "family": "amorphous insulators on GaN and silicon carbide", "design": {"channel": "GaN", "host": "Nd", "guest": "Sc", "share": 0.4, "nitrogen": 0.2}, "what": "one periodic stack of amorphous Nd₀.₆Sc₀.₄O₁.₀₉N₀.₂₇ and GaN(0001), with two interfaces", "formula": "Ga120Nd27Sc18H18N135O54", "method": "Quenched from the melt with the learned potential PET-MAD, and partly relaxed in r²SCAN (our DFT code) with the channel's inner planes held. The barriers use this stack's line-up, HSE06 edges for the channel, and dielectric-dependent PBE0 edges for the vibrating glass. The channel is two mirrored halves, whose backs are capped with hydrogen and face each other across a gap.", "check_against_measurements": {"summary": "Barriers for holes were compared with 18 photoemission values from three groups, mostly of simple oxides on GaN. A change of insulator within one group's values was 0.63 eV off, against 1.03 eV for predicting no change, but among the metal oxides alone it was hardly better than predicting no change. Barriers for electrons failed the same check (1.6 eV off, no better than no change), and oxynitrides, the interface's own dipole and the other properties are unchecked.", "properties": {"barrier for holes": {"bar": "missed, with an error in a change of 0.63 eV, where 0.5 was allowed and predicting no change gives 1.03", "least_change_taken_as_resolved": "0.65 eV"}}, "failed": {"barrier for electrons": "an error in a change of 1.63 eV, against a bar of 0.50 and 1.60 for predicting no change"}}, "known_limit": "Against 12 measured cases on GaN and SiC, ten of this method's conduction edges were within about 0.8 eV, as often high as low. MgO's was about 3 eV too low, and that of an oxide of Al and Ti 1.5 eV too high. So a change in the barrier for electrons between insulators was no better than predicting none. Where our DFT code holds a lanthanide's 4f shell in the core, it uses pslibrary's PAW files with an added f projector. That projector was set by agreement with VASP, so a repeat in VASP isn't wholly independent.", "caveats": ["The learned potential treated Nd as La. DFT has Nd with its 4f shell in the core, so the edges leave out any 4f levels.", "By our own rule, a cell is partly crystallised if its cations' strongest Bragg peak is over half a perfect crystal's. Glassy ones have 0.15 to 0.4 of it, and some lie between.", "The hybrid's gaps of these glasses can miss those of real films by about 2 eV either way. Silica's is 9.9 eV against a measured 8.9 (Afanas'ev and Stesmans, 2000), and MgO's barriers on GaN are 2.3 eV for holes and 0.1 for electrons, against a measured 1.2 and 2.8 (Supardan and colleagues, 2019)."], "quench_ps": 13.8, "partly_crystallised": false, "strongest_bragg_peak_of_the_cations": 0.342, "barriers_ev": {"electrons": 1.0, "holes": -0.5}, "r2scan_gap_at_one_k_point_ev": 1.363, "largest_force_left_ev_angstrom": 0.74, "structure_from_learned_potential": {"lattice_angstrom": [[9.567, 5.524, 0.0], [-9.567, 5.524, 0.0], [0.0, 0.0, 48.376]], "sites_fractional": [["Ga", 0.0151, 0.4845, 0.5781], ["Ga", 0.1553, 0.8215, 0.5787], ["Ga", 0.009, 0.013, 0.5832], ["Ga", 0.159, 0.3436, 0.5829], ["Ga", 0.3411, 0.6813, 0.5815], ["Ga", 0.345, 0.1535, 0.5787], ["Ga", 0.4735, 0.4804, 0.5788], ["Ga", 0.672, 0.824, 0.5806], ["Ga", 0.4884, 0.0079, 0.5812], ["Ga", 0.677, 0.3395, 0.5793], ["Ga", 0.8382, 0.6638, 0.5797], ["Ga", 0.8093, 0.1458, 0.5798], ["N", 0.1697, 0.6628, 0.566], ["N", 0.3202, 0.9832, 0.5636], ["N", 0.1813, 0.1786, 0.5693], ["N", 0.3256, 0.5071, 0.5668], ["N", 0.5102, 0.8448, 0.5683], ["N", 0.5033, 0.3305, 0.5669], ["N", 0.658, 0.6494, 0.5683], ["N", 0.8335, 0.9934, 0.5676], ["N", 0.6576, 0.1656, 0.5662], ["N", 0.8481, 0.5014, 0.5669], ["N", 0.9964, 0.8377, 0.5674], ["N", 0.9832, 0.3074, 0.5649], ["Ga", 0.1678, 0.6667, 0.5259], ["Ga", 0.3321, 0.9979, 0.5247], ["Ga", 0.1684, 0.1686, 0.5277], ["Ga", 0.3314, 0.501, 0.5263], ["Ga", 0.5015, 0.8352, 0.5271], ["Ga", 0.5006, 0.333, 0.526], ["Ga", 0.6656, 0.6644, 0.5268], ["Ga", 0.8342, 0.9996, 0.5268], ["Ga", 0.6658, 0.1662, 0.5259], ["Ga", 0.8357, 0.5004, 0.5263], ["Ga", 0.0, 0.835, 0.5267], ["Ga", 0.9981, 0.3295, 0.5255], ["N", 0.0, 0.5, 0.5131], ["N", 0.1667, 0.8333, 0.5131], ["N", 0.0, 0.0, 0.5131], ["N", 0.1667, 0.3333, 0.5131], ["N", 0.3333, 0.6667, 0.5131], ["N", 0.3333, 0.1667, 0.5131], ["N", 0.5, 0.5, 0.5131], ["N", 0.6667, 0.8333, 0.5131], ["N", 0.5, 0.0, 0.5131], ["N", 0.6667, 0.3333, 0.5131], ["N", 0.8333, 0.6667, 0.5131], ["N", 0.8333, 0.1667, 0.5131], ["Ga", 0.0, 0.5, 0.4726], ["Ga", 0.1667, 0.8333, 0.4726], ["Ga", 0.0, 0.0, 0.4726], ["Ga", 0.1667, 0.3333, 0.4726], ["Ga", 0.3333, 0.6667, 0.4726], ["Ga", 0.3333, 0.1667, 0.4726], ["Ga", 0.5, 0.5, 0.4726], ["Ga", 0.6667, 0.8333, 0.4726], ["Ga", 0.5, 0.0, 0.4726], ["Ga", 0.6667, 0.3333, 0.4726], ["Ga", 0.8333, 0.6667, 0.4726], ["Ga", 0.8333, 0.1667, 0.4726], ["N", 0.1667, 0.6667, 0.4594], ["N", 0.3333, 1.0, 0.4594], ["N", 0.1667, 0.1667, 0.4594], ["N", 0.3333, 0.5, 0.4594], ["N", 0.5, 0.8333, 0.4594], ["N", 0.5, 0.3333, 0.4594], ["N", 0.6667, 0.6667, 0.4594], ["N", 0.8333, 1.0, 0.4594], ["N", 0.6667, 0.1667, 0.4594], ["N", 0.8333, 0.5, 0.4594], ["N", 0.0, 0.8333, 0.4594], ["N", 1.0, 0.3333, 0.4594], ["Ga", 0.1667, 0.6667, 0.4189], ["Ga", 0.3333, 1.0, 0.4189], ["Ga", 0.1667, 0.1667, 0.4189], ["Ga", 0.3333, 0.5, 0.4189], ["Ga", 0.5, 0.8333, 0.4189], ["Ga", 0.5, 0.3333, 0.4189], ["Ga", 0.6667, 0.6667, 0.4189], ["Ga", 0.8333, 1.0, 0.4189], ["Ga", 0.6667, 0.1667, 0.4189], ["Ga", 0.8333, 0.5, 0.4189], ["Ga", 0.0, 0.8333, 0.4189], ["Ga", 1.0, 0.3333, 0.4189], ["N", 0.0, 0.5, 0.4057], ["N", 0.1667, 0.8333, 0.4057], ["N", 0.0, 0.0, 0.4057], ["N", 0.1667, 0.3333, 0.4057], ["N", 0.3333, 0.6667, 0.4057], ["N", 0.3333, 0.1667, 0.4057], ["N", 0.5, 0.5, 0.4057], ["N", 0.6667, 0.8333, 0.4057], ["N", 0.5, 0.0, 0.4057], ["N", 0.6667, 0.3333, 0.4057], ["N", 0.8333, 0.6667, 0.4057], ["N", 0.8333, 0.1667, 0.4057], ["Ga", 0.0, 0.5, 0.3652], ["Ga", 0.1667, 0.8333, 0.3652], ["Ga", 0.0, 0.0, 0.3652], ["Ga", 0.1667, 0.3333, 0.3652], ["Ga", 0.3333, 0.6667, 0.3652], ["Ga", 0.3333, 0.1667, 0.3652], ["Ga", 0.5, 0.5, 0.3652], ["Ga", 0.6667, 0.8333, 0.3652], ["Ga", 0.5, 0.0, 0.3652], ["Ga", 0.6667, 0.3333, 0.3652], ["Ga", 0.8333, 0.6667, 0.3652], ["Ga", 0.8333, 0.1667, 0.3652], ["N", 0.1667, 0.6667, 0.352], ["N", 0.3333, 1.0, 0.352], ["N", 0.1667, 0.1667, 0.352], ["N", 0.3333, 0.5, 0.352], ["N", 0.5, 0.8333, 0.352], ["N", 0.5, 0.3333, 0.352], ["N", 0.6667, 0.6667, 0.352], ["N", 0.8333, 1.0, 0.352], ["N", 0.6667, 0.1667, 0.352], ["N", 0.8333, 0.5, 0.352], ["N", 0.0, 0.8333, 0.352], ["N", 1.0, 0.3333, 0.352], ["H", 0.3333, 1.0, 0.3309], ["H", 0.1667, 0.1667, 0.3309], ["H", 0.3333, 0.5, 0.3309], ["H", 0.5, 0.8333, 0.3309], ["H", 0.6667, 0.6667, 0.3309], ["H", 0.6667, 0.1667, 0.3309], ["H", 0.8333, 0.5, 0.3309], ["H", 0.0, 0.8333, 0.3309], ["H", 1.0, 0.3333, 0.3309], ["Ga", 0.9913, 0.4931, 0.9978], ["Ga", 0.1732, 0.8373, 0.9956], ["Ga", 0.9964, 0.9994, 0.9983], ["Ga", 0.1722, 0.3353, 0.9988], ["Ga", 0.3218, 0.6542, 0.9982], ["Ga", 0.3285, 0.1619, 0.0091], ["Ga", 0.5062, 0.499, 0.9982], ["Ga", 0.6575, 0.8313, 0.999], ["Ga", 0.4994, 0.0005, 0.0007], ["Ga", 0.6712, 0.3362, 0.0071], ["Ga", 0.8404, 0.6784, 0.9966], ["Ga", 0.8404, 0.1671, 0.0099], ["N", 0.1575, 0.6625, 0.0118], ["N", 0.3356, 0.9992, 0.0148], ["N", 0.1627, 0.165, 0.0135], ["N", 0.3387, 0.4958, 0.0133], ["N", 0.4908, 0.8294, 0.0128], ["N", 0.5004, 0.3297, 0.0138], ["N", 0.6681, 0.6683, 0.0119], ["N", 0.8289, 0.9945, 0.0143], ["N", 0.6713, 0.1687, 0.0144], ["N", 0.833, 0.5067, 0.0129], ["N", 0.0071, 0.84, 0.0122], ["N", 0.0067, 0.3358, 0.0139], ["Ga", 0.1661, 0.6671, 0.0523], ["Ga", 0.3323, 0.9964, 0.055], ["Ga", 0.163, 0.1662, 0.0545], ["Ga", 0.3347, 0.5005, 0.0533], ["Ga", 0.4984, 0.8312, 0.0532], ["Ga", 0.5003, 0.3354, 0.0555], ["Ga", 0.6676, 0.6669, 0.0526], ["Ga", 0.8327, 0.9957, 0.0549], ["Ga", 0.665, 0.1653, 0.0559], ["Ga", 0.8367, 0.5045, 0.054], ["Ga", 0.0019, 0.8341, 0.0524], ["Ga", 0.0043, 0.3376, 0.0547], ["N", 0.0, 0.5, 0.0669], ["N", 0.1667, 0.8333, 0.0669], ["N", 0.0, 0.0, 0.0669], ["N", 0.1667, 0.3333, 0.0669], ["N", 0.3333, 0.6667, 0.0669], ["N", 0.3333, 0.1667, 0.0669], ["N", 0.5, 0.5, 0.0669], ["N", 0.6667, 0.8333, 0.0669], ["N", 0.5, 0.0, 0.0669], ["N", 0.6667, 0.3333, 0.0669], ["N", 0.8333, 0.6667, 0.0669], ["N", 0.8333, 0.1667, 0.0669], ["Ga", 0.0, 0.5, 0.1074], ["Ga", 0.1667, 0.8333, 0.1074], ["Ga", 0.0, 0.0, 0.1074], ["Ga", 0.1667, 0.3333, 0.1074], ["Ga", 0.3333, 0.6667, 0.1074], ["Ga", 0.3333, 0.1667, 0.1074], ["Ga", 0.5, 0.5, 0.1074], ["Ga", 0.6667, 0.8333, 0.1074], ["Ga", 0.5, 0.0, 0.1074], ["Ga", 0.6667, 0.3333, 0.1074], ["Ga", 0.8333, 0.6667, 0.1074], ["Ga", 0.8333, 0.1667, 0.1074], ["N", 0.1667, 0.6667, 0.1206], ["N", 0.3333, 1.0, 0.1206], ["N", 0.1667, 0.1667, 0.1206], ["N", 0.3333, 0.5, 0.1206], ["N", 0.5, 0.8333, 0.1206], ["N", 0.5, 0.3333, 0.1206], ["N", 0.6667, 0.6667, 0.1206], ["N", 0.8333, 1.0, 0.1206], ["N", 0.6667, 0.1667, 0.1206], ["N", 0.8333, 0.5, 0.1206], ["N", 0.0, 0.8333, 0.1206], ["N", 1.0, 0.3333, 0.1206], ["Ga", 0.1667, 0.6667, 0.1611], ["Ga", 0.3333, 1.0, 0.1611], ["Ga", 0.1667, 0.1667, 0.1611], ["Ga", 0.3333, 0.5, 0.1611], ["Ga", 0.5, 0.8333, 0.1611], ["Ga", 0.5, 0.3333, 0.1611], ["Ga", 0.6667, 0.6667, 0.1611], ["Ga", 0.8333, 1.0, 0.1611], ["Ga", 0.6667, 0.1667, 0.1611], ["Ga", 0.8333, 0.5, 0.1611], ["Ga", 0.0, 0.8333, 0.1611], ["Ga", 1.0, 0.3333, 0.1611], ["N", 0.0, 0.5, 0.1743], ["N", 0.1667, 0.8333, 0.1743], ["N", 0.0, 0.0, 0.1743], ["N", 0.1667, 0.3333, 0.1743], ["N", 0.3333, 0.6667, 0.1743], ["N", 0.3333, 0.1667, 0.1743], ["N", 0.5, 0.5, 0.1743], ["N", 0.6667, 0.8333, 0.1743], ["N", 0.5, 0.0, 0.1743], ["N", 0.6667, 0.3333, 0.1743], ["N", 0.8333, 0.6667, 0.1743], ["N", 0.8333, 0.1667, 0.1743], ["Ga", 0.0, 0.5, 0.2148], ["Ga", 0.1667, 0.8333, 0.2148], ["Ga", 0.0, 0.0, 0.2148], ["Ga", 0.1667, 0.3333, 0.2148], ["Ga", 0.3333, 0.6667, 0.2148], ["Ga", 0.3333, 0.1667, 0.2148], ["Ga", 0.5, 0.5, 0.2148], ["Ga", 0.6667, 0.8333, 0.2148], ["Ga", 0.5, 0.0, 0.2148], ["Ga", 0.6667, 0.3333, 0.2148], ["Ga", 0.8333, 0.6667, 0.2148], ["Ga", 0.8333, 0.1667, 0.2148], ["N", 0.1667, 0.6667, 0.228], ["N", 0.3333, 1.0, 0.228], ["N", 0.1667, 0.1667, 0.228], ["N", 0.3333, 0.5, 0.228], ["N", 0.5, 0.8333, 0.228], ["N", 0.5, 0.3333, 0.228], ["N", 0.6667, 0.6667, 0.228], ["N", 0.8333, 1.0, 0.228], ["N", 0.6667, 0.1667, 0.228], ["N", 0.8333, 0.5, 0.228], ["N", 0.0, 0.8333, 0.228], ["N", 1.0, 0.3333, 0.228], ["H", 0.3333, 1.0, 0.2491], ["H", 0.1667, 0.1667, 0.2491], ["H", 0.3333, 0.5, 0.2491], ["H", 0.5, 0.8333, 0.2491], ["H", 0.6667, 0.6667, 0.2491], ["H", 0.6667, 0.1667, 0.2491], ["H", 0.8333, 0.5, 0.2491], ["H", 0.0, 0.8333, 0.2491], ["H", 1.0, 0.3333, 0.2491], ["O", 0.6768, 0.5616, 0.7292], ["Sc", 0.3658, 0.4781, 0.9411], ["Nd", 0.6213, 0.5156, 0.6346], ["O", 0.9161, 0.4125, 0.9635], ["Nd", 0.916, 0.8516, 0.6473], ["Sc", 0.8149, 0.41, 0.8301], ["O", 0.8085, 0.2491, 0.8498], ["O", 0.5732, 0.9903, 0.7259], ["O", 0.0884, 0.4005, 0.6752], ["O", 0.2972, 0.8529, 0.7222], ["Sc", 0.3859, 0.3209, 0.7033], ["O", 0.8242, 0.8593, 0.8514], ["O", 0.4159, 0.3548, 0.7948], ["O", 0.548, 0.7741, 0.6729], ["N", 0.0353, 0.0596, 0.6216], ["N", 0.0317, 0.8265, 0.7303], ["Sc", 0.8832, 0.7713, 0.8813], ["N", 0.8643, 0.7112, 0.9586], ["Nd", 0.408, 0.1512, 0.9384], ["O", 0.0586, 0.2802, 0.8035], ["Sc", 0.8399, 0.7397, 0.7487], ["O", 0.4247, 0.5583, 0.8489], ["O", 0.6895, 0.3058, 0.7979], ["Nd", 0.7421, 0.5146, 0.9266], ["Nd", 0.9868, 0.55, 0.6384], ["Sc", 0.4366, 0.053, 0.7347], ["N", 0.3804, 0.6035, 0.9074], ["Nd", 0.1659, 0.4149, 0.7205], ["Nd", 0.42, 0.8235, 0.9377], ["O", 0.1794, 0.318, 0.9613], ["O", 0.7815, 0.2836, 0.667], ["Nd", 0.1772, 0.7599, 0.7649], ["O", 0.1424, 0.5065, 0.8672], ["O", 0.7069, 0.365, 0.6175], ["Sc", 0.086, 0.1656, 0.931], ["O", 0.9683, 0.0257, 0.9616], ["Nd", 0.305, 0.5523, 0.6533], ["O", 0.6278, 0.97, 0.9089], ["Nd", 0.6062, 0.3985, 0.7658], ["O", 0.4544, 0.1468, 0.8435], ["Nd", 0.1833, 0.1757, 0.7858], ["N", 0.096, 0.4377, 0.6129], ["O", 0.3676, 0.0283, 0.9004], ["Sc", 0.124, 0.7856, 0.6949], ["Nd", 0.4942, 0.3909, 0.8385], ["N", 0.2968, 0.6125, 0.9609], ["Sc", 0.301, 0.8734, 0.6397], ["O", 0.134, 0.7773, 0.6164], ["Nd", 0.6014, 0.1284, 0.8787], ["Sc", 0.4325, 0.843, 0.6928], ["O", 0.5304, 0.0499, 0.9642], ["Nd", 0.9275, 0.7764, 0.8172], ["O", 0.9517, 0.6223, 0.6792], ["O", 0.7305, 0.0647, 0.7912], ["O", 0.1214, 0.0077, 0.8181], ["O", 0.7356, 0.8325, 0.7295], ["Nd", 0.2769, 0.1677, 0.6396], ["O", 0.1273, 0.5293, 0.7593], ["N", 0.2291, 0.8846, 0.9584], ["O", 0.2827, 0.2946, 0.9147], ["Sc", 0.6091, 0.1926, 0.6413], ["Nd", 0.9019, 0.3191, 0.7719], ["O", 0.237, 0.2442, 0.7357], ["Nd", 0.5778, 0.764, 0.8771], ["O", 0.5103, 0.9929, 0.6621], ["O", 0.012, 0.548, 0.8197], ["O", 0.3157, 0.7711, 0.8025], ["O", 0.1657, 0.9384, 0.6668], ["Nd", 0.5002, 0.0124, 0.8087], ["N", 0.2522, 0.7248, 0.6706], ["Sc", 0.8031, 0.8428, 0.9401], ["O", 0.3994, 0.426, 0.6166], ["Nd", 0.7731, 0.135, 0.7033], ["O", 0.5194, 0.3092, 0.6649], ["O", 0.2777, 0.2773, 0.8561], ["N", 0.9941, 0.6311, 0.9102], ["O", 0.8502, 0.6558, 0.6184], ["Sc", 0.0197, 0.6071, 0.8677], ["Nd", 0.2265, 0.0473, 0.8639], ["Sc", 0.6072, 0.6709, 0.7027], ["O", 0.5035, 0.2516, 0.7244], ["O", 0.887, 0.0291, 0.6766], ["Nd", 0.7551, 0.158, 0.9424], ["O", 0.9728, 0.2446, 0.9182], ["Nd", 0.0894, 0.4923, 0.9292], ["O", 0.0137, 0.9427, 0.9108], ["Sc", 0.0546, 0.8075, 0.9352], ["O", 0.6525, 0.8577, 0.9616], ["N", 0.4176, 0.086, 0.6141], ["Sc", 0.2802, 0.4435, 0.8791], ["Sc", 0.781, 0.9763, 0.7596], ["O", 0.2137, 0.2195, 0.6802], ["O", 0.3636, 0.0216, 0.7715], ["O", 0.3958, 0.7576, 0.6195], ["Nd", 0.2126, 0.5364, 0.818], ["O", 0.8205, 0.6105, 0.7806], ["N", 0.9309, 0.1552, 0.74], ["Nd", 0.8497, 0.0805, 0.8324], ["O", 0.0696, 0.8029, 0.8588], ["O", 0.5178, 0.4591, 0.9612], ["Nd", 0.9617, 0.2123, 0.643], ["O", 0.7301, 0.0934, 0.6187], ["Sc", 0.5938, 0.8857, 0.637], ["Nd", 0.7431, 0.4425, 0.6971], ["O", 0.712, 0.6386, 0.6734], ["N", 0.8025, 0.5485, 0.8569], ["O", 0.6076, 0.9587, 0.8465], ["N", 0.7198, 0.7068, 0.9071], ["O", 0.88, 0.8974, 0.78], ["N", 0.6375, 0.2591, 0.9222], ["Nd", 0.0474, 0.0449, 0.7121], ["O", 0.6919, 0.7997, 0.6191], ["O", 0.797, 0.3344, 0.7322], ["N", 0.3951, 0.5129, 0.7018]]}, "structure_after_r2scan": {"lattice_angstrom": [[9.567, 5.524, 0.0], [-9.567, 5.524, 0.0], [0.0, 0.0, 48.376]], "sites_fractional": [["Ga", 0.0128, 0.4885, 0.58], ["Ga", 0.1549, 0.8264, 0.5803], ["Ga", 0.0094, 0.0156, 0.5833], ["Ga", 0.1595, 0.3488, 0.5824], ["Ga", 0.3403, 0.6802, 0.5815], ["Ga", 0.3443, 0.1573, 0.5798], ["Ga", 0.4755, 0.4888, 0.579], ["Ga", 0.6715, 0.8302, 0.5819], ["Ga", 0.4894, 0.0111, 0.5802], ["Ga", 0.6734, 0.3412, 0.5781], ["Ga", 0.8371, 0.6647, 0.5802], ["Ga", 0.8157, 0.155, 0.5811], ["N", 0.168, 0.6668, 0.5672], ["N", 0.3191, 0.987, 0.5638], ["N", 0.1801, 0.1813, 0.5692], ["N", 0.3246, 0.5086, 0.566], ["N", 0.5095, 0.8465, 0.5683], ["N", 0.5, 0.3341, 0.5668], ["N", 0.659, 0.6556, 0.5687], ["N", 0.8343, 0.9985, 0.5681], ["N", 0.66, 0.168, 0.5663], ["N", 0.8467, 0.5033, 0.5667], ["N", 0.9955, 0.8389, 0.5677], ["N", 0.985, 0.3146, 0.5651], ["Ga", 0.1675, 0.6672, 0.5268], ["Ga", 0.3316, 0.9981, 0.5249], ["Ga", 0.1687, 0.1692, 0.5278], ["Ga", 0.3311, 0.5011, 0.5261], ["Ga", 0.5017, 0.8355, 0.5273], ["Ga", 0.4996, 0.3331, 0.5262], ["Ga", 0.6659, 0.6655, 0.5272], ["Ga", 0.8341, 0.0002, 0.5274], ["Ga", 0.6664, 0.1663, 0.5261], ["Ga", 0.8364, 0.5011, 0.5264], ["Ga", 0.0002, 0.8353, 0.527], ["Ga", 0.9979, 0.3305, 0.5258], ["N", 0.0, 0.5, 0.5131], ["N", 0.1667, 0.8333, 0.5131], ["N", 0.0, 0.0, 0.5131], ["N", 0.1667, 0.3333, 0.5131], ["N", 0.3333, 0.6667, 0.5131], ["N", 0.3333, 0.1667, 0.5131], ["N", 0.5, 0.5, 0.5131], ["N", 0.6667, 0.8333, 0.5131], ["N", 0.5, 0.0, 0.5131], ["N", 0.6667, 0.3333, 0.5131], ["N", 0.8333, 0.6667, 0.5131], ["N", 0.8333, 0.1667, 0.5131], ["Ga", 0.0, 0.5, 0.4726], ["Ga", 0.1667, 0.8333, 0.4726], ["Ga", 0.0, 0.0, 0.4726], ["Ga", 0.1667, 0.3333, 0.4726], ["Ga", 0.3333, 0.6667, 0.4726], ["Ga", 0.3333, 0.1667, 0.4726], ["Ga", 0.5, 0.5, 0.4726], ["Ga", 0.6667, 0.8333, 0.4726], ["Ga", 0.5, 0.0, 0.4726], ["Ga", 0.6667, 0.3333, 0.4726], ["Ga", 0.8333, 0.6667, 0.4726], ["Ga", 0.8333, 0.1667, 0.4726], ["N", 0.1667, 0.6667, 0.4594], ["N", 0.3333, 1.0, 0.4594], ["N", 0.1667, 0.1667, 0.4594], ["N", 0.3333, 0.5, 0.4594], ["N", 0.5, 0.8333, 0.4594], ["N", 0.5, 0.3333, 0.4594], ["N", 0.6667, 0.6667, 0.4594], ["N", 0.8333, 1.0, 0.4594], ["N", 0.6667, 0.1667, 0.4594], ["N", 0.8333, 0.5, 0.4594], ["N", 0.0, 0.8333, 0.4594], ["N", 1.0, 0.3333, 0.4594], ["Ga", 0.1667, 0.6667, 0.4189], ["Ga", 0.3333, 1.0, 0.4189], ["Ga", 0.1667, 0.1667, 0.4189], ["Ga", 0.3333, 0.5, 0.4189], ["Ga", 0.5, 0.8333, 0.4189], ["Ga", 0.5, 0.3333, 0.4189], ["Ga", 0.6667, 0.6667, 0.4189], ["Ga", 0.8333, 1.0, 0.4189], ["Ga", 0.6667, 0.1667, 0.4189], ["Ga", 0.8333, 0.5, 0.4189], ["Ga", 0.0, 0.8333, 0.4189], ["Ga", 1.0, 0.3333, 0.4189], ["N", 0.0, 0.5, 0.4057], ["N", 0.1667, 0.8333, 0.4057], ["N", 0.0, 0.0, 0.4057], ["N", 0.1667, 0.3333, 0.4057], ["N", 0.3333, 0.6667, 0.4057], ["N", 0.3333, 0.1667, 0.4057], ["N", 0.5, 0.5, 0.4057], ["N", 0.6667, 0.8333, 0.4057], ["N", 0.5, 0.0, 0.4057], ["N", 0.6667, 0.3333, 0.4057], ["N", 0.8333, 0.6667, 0.4057], ["N", 0.8333, 0.1667, 0.4057], ["Ga", 0.0, 0.5, 0.3652], ["Ga", 0.1667, 0.8333, 0.3652], ["Ga", 0.0, 0.0, 0.3652], ["Ga", 0.1667, 0.3333, 0.3652], ["Ga", 0.3333, 0.6667, 0.3652], ["Ga", 0.3333, 0.1667, 0.3652], ["Ga", 0.5, 0.5, 0.3652], ["Ga", 0.6667, 0.8333, 0.3652], ["Ga", 0.5, 0.0, 0.3652], ["Ga", 0.6667, 0.3333, 0.3652], ["Ga", 0.8333, 0.6667, 0.3652], ["Ga", 0.8333, 0.1667, 0.3652], ["N", 0.1667, 0.6667, 0.352], ["N", 0.3333, 1.0, 0.352], ["N", 0.1667, 0.1667, 0.352], ["N", 0.3333, 0.5, 0.352], ["N", 0.5, 0.8333, 0.352], ["N", 0.5, 0.3333, 0.352], ["N", 0.6667, 0.6667, 0.352], ["N", 0.8333, 1.0, 0.352], ["N", 0.6667, 0.1667, 0.352], ["N", 0.8333, 0.5, 0.352], ["N", 0.0, 0.8333, 0.352], ["N", 1.0, 0.3333, 0.352], ["H", 0.3333, 1.0, 0.3309], ["H", 0.1667, 0.1667, 0.3309], ["H", 0.3333, 0.5, 0.3309], ["H", 0.5, 0.8333, 0.3309], ["H", 0.6667, 0.6667, 0.3309], ["H", 0.6667, 0.1667, 0.3309], ["H", 0.8333, 0.5, 0.3309], ["H", 0.0, 0.8333, 0.3309], ["H", 1.0, 0.3333, 0.3309], ["Ga", 0.9888, 0.4881, 0.9983], ["Ga", 0.1744, 0.8357, 0.9947], ["Ga", 0.995, 0.9972, 0.998], ["Ga", 0.1722, 0.3351, 0.9983], ["Ga", 0.3222, 0.652, 0.9977], ["Ga", 0.33, 0.1623, 0.0079], ["Ga", 0.5063, 0.5003, 0.9977], ["Ga", 0.6573, 0.8306, 0.9982], ["Ga", 0.5014, 0.0011, 0.9996], ["Ga", 0.6714, 0.336, 0.0056], ["Ga", 0.8398, 0.6755, 0.9946], ["Ga", 0.8407, 0.1695, 0.0073], ["N", 0.1572, 0.6601, 0.0114], ["N", 0.337, 0.9995, 0.0141], ["N", 0.1631, 0.164, 0.0128], ["N", 0.3384, 0.4944, 0.0134], ["N", 0.4915, 0.8295, 0.0124], ["N", 0.5011, 0.3304, 0.0136], ["N", 0.6697, 0.6689, 0.0115], ["N", 0.8284, 0.9961, 0.0135], ["N", 0.6711, 0.1687, 0.0142], ["N", 0.8329, 0.5058, 0.0128], ["N", 0.0064, 0.8376, 0.0115], ["N", 0.0078, 0.3345, 0.0144], ["Ga", 0.1658, 0.6667, 0.0519], ["Ga", 0.3326, 0.9965, 0.0542], ["Ga", 0.1633, 0.1664, 0.0539], ["Ga", 0.3344, 0.5001, 0.053], ["Ga", 0.4983, 0.8313, 0.0526], ["Ga", 0.5004, 0.3354, 0.0549], ["Ga", 0.6681, 0.6673, 0.0521], ["Ga", 0.8323, 0.9967, 0.054], ["Ga", 0.6656, 0.1655, 0.0551], ["Ga", 0.8361, 0.5043, 0.0535], ["Ga", 0.0015, 0.8333, 0.0517], ["Ga", 0.0036, 0.3363, 0.0545], ["N", 0.0, 0.5, 0.0669], ["N", 0.1667, 0.8333, 0.0669], ["N", 0.0, 0.0, 0.0669], ["N", 0.1667, 0.3333, 0.0669], ["N", 0.3333, 0.6667, 0.0669], ["N", 0.3333, 0.1667, 0.0669], ["N", 0.5, 0.5, 0.0669], ["N", 0.6667, 0.8333, 0.0669], ["N", 0.5, 0.0, 0.0669], ["N", 0.6667, 0.3333, 0.0669], ["N", 0.8333, 0.6667, 0.0669], ["N", 0.8333, 0.1667, 0.0669], ["Ga", 0.0, 0.5, 0.1074], ["Ga", 0.1667, 0.8333, 0.1074], ["Ga", 0.0, 0.0, 0.1074], ["Ga", 0.1667, 0.3333, 0.1074], ["Ga", 0.3333, 0.6667, 0.1074], ["Ga", 0.3333, 0.1667, 0.1074], ["Ga", 0.5, 0.5, 0.1074], ["Ga", 0.6667, 0.8333, 0.1074], ["Ga", 0.5, 0.0, 0.1074], ["Ga", 0.6667, 0.3333, 0.1074], ["Ga", 0.8333, 0.6667, 0.1074], ["Ga", 0.8333, 0.1667, 0.1074], ["N", 0.1667, 0.6667, 0.1206], ["N", 0.3333, 1.0, 0.1206], ["N", 0.1667, 0.1667, 0.1206], ["N", 0.3333, 0.5, 0.1206], ["N", 0.5, 0.8333, 0.1206], ["N", 0.5, 0.3333, 0.1206], ["N", 0.6667, 0.6667, 0.1206], ["N", 0.8333, 1.0, 0.1206], ["N", 0.6667, 0.1667, 0.1206], ["N", 0.8333, 0.5, 0.1206], ["N", 0.0, 0.8333, 0.1206], ["N", 1.0, 0.3333, 0.1206], ["Ga", 0.1667, 0.6667, 0.1611], ["Ga", 0.3333, 1.0, 0.1611], ["Ga", 0.1667, 0.1667, 0.1611], ["Ga", 0.3333, 0.5, 0.1611], ["Ga", 0.5, 0.8333, 0.1611], ["Ga", 0.5, 0.3333, 0.1611], ["Ga", 0.6667, 0.6667, 0.1611], ["Ga", 0.8333, 1.0, 0.1611], ["Ga", 0.6667, 0.1667, 0.1611], ["Ga", 0.8333, 0.5, 0.1611], ["Ga", 0.0, 0.8333, 0.1611], ["Ga", 1.0, 0.3333, 0.1611], ["N", 0.0, 0.5, 0.1743], ["N", 0.1667, 0.8333, 0.1743], ["N", 0.0, 0.0, 0.1743], ["N", 0.1667, 0.3333, 0.1743], ["N", 0.3333, 0.6667, 0.1743], ["N", 0.3333, 0.1667, 0.1743], ["N", 0.5, 0.5, 0.1743], ["N", 0.6667, 0.8333, 0.1743], ["N", 0.5, 0.0, 0.1743], ["N", 0.6667, 0.3333, 0.1743], ["N", 0.8333, 0.6667, 0.1743], ["N", 0.8333, 0.1667, 0.1743], ["Ga", 0.0, 0.5, 0.2148], ["Ga", 0.1667, 0.8333, 0.2148], ["Ga", 0.0, 0.0, 0.2148], ["Ga", 0.1667, 0.3333, 0.2148], ["Ga", 0.3333, 0.6667, 0.2148], ["Ga", 0.3333, 0.1667, 0.2148], ["Ga", 0.5, 0.5, 0.2148], ["Ga", 0.6667, 0.8333, 0.2148], ["Ga", 0.5, 0.0, 0.2148], ["Ga", 0.6667, 0.3333, 0.2148], ["Ga", 0.8333, 0.6667, 0.2148], ["Ga", 0.8333, 0.1667, 0.2148], ["N", 0.1667, 0.6667, 0.228], ["N", 0.3333, 1.0, 0.228], ["N", 0.1667, 0.1667, 0.228], ["N", 0.3333, 0.5, 0.228], ["N", 0.5, 0.8333, 0.228], ["N", 0.5, 0.3333, 0.228], ["N", 0.6667, 0.6667, 0.228], ["N", 0.8333, 1.0, 0.228], ["N", 0.6667, 0.1667, 0.228], ["N", 0.8333, 0.5, 0.228], ["N", 0.0, 0.8333, 0.228], ["N", 1.0, 0.3333, 0.228], ["H", 0.3333, 1.0, 0.2491], ["H", 0.1667, 0.1667, 0.2491], ["H", 0.3333, 0.5, 0.2491], ["H", 0.5, 0.8333, 0.2491], ["H", 0.6667, 0.6667, 0.2491], ["H", 0.6667, 0.1667, 0.2491], ["H", 0.8333, 0.5, 0.2491], ["H", 0.0, 0.8333, 0.2491], ["H", 1.0, 0.3333, 0.2491], ["O", 0.6825, 0.5939, 0.7301], ["Sc", 0.3618, 0.4631, 0.9398], ["Nd", 0.616, 0.5108, 0.6347], ["O", 0.9075, 0.3901, 0.9652], ["Nd", 0.9121, 0.8378, 0.6459], ["Sc", 0.8079, 0.4134, 0.8321], ["O", 0.7896, 0.2369, 0.847], ["O", 0.5867, 0.0202, 0.7237], ["O", 0.0821, 0.4255, 0.6762], ["O", 0.3058, 0.8894, 0.7203], ["Sc", 0.3683, 0.3263, 0.7011], ["O", 0.8196, 0.8677, 0.8488], ["O", 0.4031, 0.3608, 0.7916], ["O", 0.5382, 0.7811, 0.6742], ["N", 0.0447, 0.0596, 0.6218], ["N", 0.035, 0.8569, 0.733], ["Sc", 0.8797, 0.7843, 0.8796], ["N", 0.8624, 0.6998, 0.9563], ["Nd", 0.4093, 0.1402, 0.9347], ["O", 0.0642, 0.3028, 0.7981], ["Sc", 0.8384, 0.77, 0.7504], ["O", 0.4199, 0.5639, 0.8454], ["O", 0.6844, 0.3327, 0.7983], ["Nd", 0.7518, 0.5124, 0.9184], ["Nd", 0.0058, 0.5551, 0.6453], ["Sc", 0.4513, 0.0854, 0.7336], ["N", 0.3599, 0.5839, 0.9056], ["Nd", 0.1556, 0.4235, 0.7212], ["Nd", 0.4223, 0.8176, 0.9383], ["O", 0.1685, 0.3194, 0.9608], ["O", 0.7862, 0.3318, 0.6667], ["Nd", 0.1917, 0.7969, 0.763], ["O", 0.1408, 0.5253, 0.8589], ["O", 0.6878, 0.3653, 0.6156], ["Sc", 0.0836, 0.1564, 0.9316], ["O", 0.9656, 0.0153, 0.9612], ["Nd", 0.3196, 0.5668, 0.6552], ["O", 0.6142, 0.9576, 0.9062], ["Nd", 0.6068, 0.424, 0.7657], ["O", 0.4468, 0.1498, 0.8418], ["Nd", 0.1731, 0.1866, 0.7825], ["N", 0.0952, 0.4394, 0.6138], ["O", 0.3558, 0.0148, 0.8967], ["Sc", 0.1193, 0.8071, 0.6969], ["Nd", 0.4748, 0.3876, 0.8358], ["N", 0.3016, 0.6075, 0.9605], ["Sc", 0.3275, 0.8668, 0.635], ["O", 0.1392, 0.8018, 0.619], ["Nd", 0.5853, 0.1113, 0.8761], ["Sc", 0.4364, 0.8671, 0.6922], ["O", 0.5375, 0.0468, 0.963], ["Nd", 0.93, 0.8003, 0.8165], ["O", 0.946, 0.653, 0.6798], ["O", 0.7196, 0.0928, 0.7873], ["O", 0.1299, 0.0139, 0.8134], ["O", 0.7549, 0.8674, 0.7264], ["Nd", 0.262, 0.1346, 0.6433], ["O", 0.1295, 0.5567, 0.7562], ["N", 0.2311, 0.878, 0.9575], ["O", 0.2873, 0.2534, 0.9212], ["Sc", 0.6113, 0.2076, 0.6411], ["Nd", 0.8987, 0.351, 0.7732], ["O", 0.2167, 0.2388, 0.7318], ["Nd", 0.5688, 0.7596, 0.8761], ["O", 0.5268, 0.0095, 0.6611], ["O", 0.989, 0.5358, 0.8126], ["O", 0.3151, 0.7918, 0.8004], ["O", 0.1226, 0.9596, 0.6743], ["Nd", 0.4962, 0.0267, 0.8076], ["N", 0.2514, 0.7428, 0.6701], ["Sc", 0.7971, 0.8295, 0.939], ["O", 0.4081, 0.4541, 0.6168], ["Nd", 0.7815, 0.1829, 0.7021], ["O", 0.5067, 0.3097, 0.664], ["O", 0.2707, 0.2799, 0.8579], ["N", 0.0049, 0.6247, 0.9109], ["O", 0.8475, 0.6513, 0.6185], ["Sc", 0.0251, 0.6206, 0.8686], ["Nd", 0.2267, 0.0522, 0.8624], ["Sc", 0.6061, 0.6879, 0.7032], ["O", 0.5024, 0.2826, 0.7236], ["O", 0.8363, 0.0321, 0.6712], ["Nd", 0.7512, 0.1567, 0.9375], ["O", 0.9803, 0.247, 0.9173], ["Nd", 0.0872, 0.4822, 0.9325], ["O", 0.0044, 0.9348, 0.9099], ["Sc", 0.0554, 0.8026, 0.9341], ["O", 0.647, 0.847, 0.9606], ["N", 0.4204, 0.0854, 0.614], ["Sc", 0.2664, 0.4568, 0.873], ["Sc", 0.7749, 0.0092, 0.7559], ["O", 0.1958, 0.2468, 0.6741], ["O", 0.376, 0.0414, 0.7696], ["O", 0.3886, 0.7422, 0.6186], ["Nd", 0.2053, 0.5543, 0.8127], ["O", 0.803, 0.6393, 0.7821], ["N", 0.932, 0.1883, 0.7363], ["Nd", 0.823, 0.069, 0.8273], ["O", 0.0621, 0.8115, 0.8569], ["O", 0.515, 0.4608, 0.9611], ["Nd", 0.9946, 0.2265, 0.6437], ["O", 0.7624, 0.1229, 0.6201], ["Sc", 0.6626, 0.9344, 0.6455], ["Nd", 0.7337, 0.469, 0.6977], ["O", 0.6993, 0.6469, 0.6726], ["N", 0.8077, 0.5489, 0.8616], ["O", 0.5947, 0.947, 0.8431], ["N", 0.7121, 0.7054, 0.9044], ["O", 0.8676, 0.9335, 0.7809], ["N", 0.641, 0.257, 0.9166], ["Nd", 0.0258, 0.0502, 0.7101], ["O", 0.7028, 0.8174, 0.6202], ["O", 0.7869, 0.3644, 0.7332], ["N", 0.3925, 0.5213, 0.702]]}, "definitions": "The barrier for holes is the channel's valence edge less the insulator's, and that for electrons is the insulator's conduction edge less the channel's. By our own rule, the glass's valence edge passes over one filled level for every 20 anions, which in oxides usually puts it 0.2 to 0.7 eV under the highest, and with nitrogen can put it further. Its conduction edge passes over up to as many empty levels that are spread over fewer than ten atoms.", "run_times": ["r²SCAN and HSE06 on the channel's crystal in our DFT code (4 atoms): 11 s on 16 vCPUs (Intel Xeon).", "melt, quench and vibrations of the glass with PET-MAD, 6 runs (99 atoms): 1,910 to 2,175 s each on 4 vCPUs (AMD EPYC).", "r²SCAN relaxation of the glass in our DFT code, 6 runs (99 atoms): 373 to 821 s each on 16 vCPUs (Intel Xeon).", "levels of the glass in our DFT code, once with HSE06 and twice with dielectric-dependent PBE0, 6 runs (99 atoms): 440 to 670 s each on 16 vCPUs (Intel Xeon).", "melt and quench of the insulator on the channel with PET-MAD, 10 runs (282 atoms): 551 to 1,430 s each on 16 vCPUs (AMD EPYC, Intel Xeon).", "r²SCAN relaxation of the stack in our DFT code, 10 runs (372 atoms): 757 to 1,486 s each on 16 vCPUs (Intel Xeon)."]}